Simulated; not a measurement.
{"formula": "C22H18Cu4I4N4S2", "space_group": "P-1", "property": "refractive index and optical absorption", "method": {"name": "r²SCAN+rVV10 by independent particles, moved to HSE06's gap, without excitons, local fields, phonons or spin–orbit coupling", "program": "dft", "known_error": "In our tests on 54 crystals with direct gaps over 1.2 eV, it missed the refractive index measured below the gap by 3% on average, while Abbe numbers were about a quarter too high, and absorption near the edge was often only half the measured."}, "notes": ["Local fields would lower the index and the absorption most for light polarised perpendicular to its layers. In our tests on four layered semiconductors, that index less the one within the layers was 0.2 to 0.6 too high, so a large birefringence may be half the real one, and a small one many times too small or of the wrong sign. If p, d or f levels of I form a band edge, spin–orbit coupling mixes them, which can brighten a weak or forbidden transition, though not one that parity forbids, and can shrink the spread between polarisations.", "The onsets share the error of HSE06's gap. In our tests on 80 compounds of Cu or Ag, HSE06 missed the measured gap by 0.35 eV on average, and was usually too narrow.", "Coordinates of k are in the reciprocal axes of the conventional cell.", "The remaining notes are on the crystal's structure and ground state.", "r²SCAN binds monovalent Cu in halides too weakly against divalent Cu and the metal, by 0.3 to 0.5 eV for each Cu atom in our tests against measurement. So it makes the real CuCl, CuBr and CuI unstable, and halides with less Cu too stable.", "r²SCAN+rVV10 puts Cu's and Ag's filled d levels too high, so such a compound's gap is typically 0.6 to 1.1 eV too narrow, and can close."], "caution": "Some of these results are doubtful; see the notes after them.", "values": {"refractive_index_at_long_wavelengths": 2.02, "electronic_permittivity": 4.07, "refractive_index_at_589_nm": 2.14, "refractive_index_at_589_nm_by_polarisation": {"at 39° from b": 1.86, "at 33° from a": 2.15, "at 51° from b": 2.38}, "birefringence_at_long_wavelengths": 0.403, "birefringence_at_589_nm": 0.528, "abbe_number": null, "onset_of_direct_absorption_at_1_per_μm_eV": 2.47, "onset_above_band_gap_eV": 0.3, "onset_of_direct_absorption_at_10_per_μm_eV": 2.84, "direct_absorption_at_589_nm_per_μm": 0, "efficiency_of_an_ideal_solar_cell_0.5_μm_thick_by_direct_absorption_percent": 11.5}, "structure": {"cell": {"a": 7.487, "b": 8.33, "c": 11.498, "alpha": 94.72, "beta": 103.22, "gamma": 92.93}, "sites": [["N", "2i", 0.1047, 0.3233, 0.1758], ["N", "2i", 0.3898, 0.482, 0.2207], ["H", "2i", 0.0572, 0.6482, 0.7023], ["H", "2i", 0.0519, 0.2078, 0.5886], ["H", "2i", 0.0973, 0.0484, 0.4056], ["H", "2i", 0.1577, 0.559, 0.4343], ["H", "2i", 0.3046, 0.394, 0.7114], ["H", "2i", 0.3523, 0.7418, 0.5279], ["H", "2i", 0.398, 0.0734, 0.3516], ["H", "2i", 0.3906, 0.601, 0.9045], ["H", "2i", 0.4411, 0.6525, 0.0623], ["Cu", "2i", 0.0345, 0.8806, 0.9146], ["Cu", "2i", 0.3546, 0.0414, 0.0329], ["C", "2i", 0.071, 0.3935, 0.2773], ["C", "2i", 0.1818, 0.2201, 0.5622], ["C", "2i", 0.1914, 0.5085, 0.3531], ["C", "2i", 0.2079, 0.1294, 0.461], ["C", "2i", 0.2631, 0.3797, 0.1513], ["C", "2i", 0.323, 0.325, 0.6315], ["C", "2i", 0.3589, 0.5476, 0.3243], ["C", "2i", 0.3764, 0.1444, 0.4297], ["C", "2i", 0.4824, 0.7502, 0.5017], ["C", "2i", 0.4869, 0.5875, 0.9892], ["C", "2i", 0.493, 0.3415, 0.6003], ["S", "2i", 0.2962, 0.3049, 0.0103], ["I", "2i", 0.1623, 0.8682, 0.1458], ["I", "2i", 0.3167, 0.9276, 0.8078]], "relaxed_in": "r²SCAN+rVV10", "starting_structure": "a measured one from the Crystallography Open Database"}, "ground_state": {"method": "r²SCAN+rVV10", "program": "dft", "energy_above_hull_meV_per_atom": 238, "magnetic_order": "none"}, "notes_on_the_results": {"notes": ["Every transition is moved up by 0.94 eV, which makes the least direct gap 2.24 eV, as in HSE06. The band gap in HSE06 is 2.16 eV, and without phonons nothing is absorbed between the two.", "The transition across r²SCAN+rVV10's least direct gap, at a point near k = (0, 0.27, −0.27), is forbidden or nearly so: its Kane energy 2|p|²/m is under 0.01 eV. The first transition at that point whose mean Kane energy is 1 eV or more lies 2.36 eV higher.", "Some polarisation reaches 1 per μm at 2.44 eV, and at 2.89 eV all of them do, a spread of 0.45 eV. The first polarisation lies nearly perpendicular to the ac plane and the last at 37° from a, 89° apart. In between, the strongest absorption falls back to 0.90 per μm, at 2.54 eV.", "Up to 9 eV, the mean ε₂, smoothed by 0.1 eV, has peaks of 1.3 at 3.9 eV, 5.3 at 4.6 eV, 4.1 at 6.2 eV and 3.9 at 7.8 eV.", "The mean index rises by 0.1835 from 656 to 486 nm, for an Abbe number of 6.2, which doesn't count, since the crystal absorbs at or near those wavelengths.", "Sunlight (AM1.5G) offers 11.3 mA/cm² above the band gap of 2.16 eV, of which a film 500 nm thick on a mirror, with no reflection at its front, absorbs 6.8 by direct transitions. With only the radiative loss of a perfect absorber with that gap, a film's efficiency would be 11.5%.", "Spin–orbit coupling, which is left out, narrows the least direct gap by 0.08 eV, and may move the onsets by as much."]}, "run_times": {"this_property": ["HSE06 single point with band energies (54 atoms, 18 k-points, bands at 7 k-points): 49 s on 32 vCPUs (AMD EPYC).", "r²SCAN+rVV10 single point with independent-particle optics (54 atoms, 24 k-points, 12-point k-mesh for the optics, 293 bands, k·p interpolation between the k-points): 57 s on 16 vCPUs (AMD EPYC).", "r²SCAN+rVV10 single point with independent-particle optics (54 atoms, 24 k-points, 1 k-point for the optics, 68 empty bands): 54 s on 16 vCPUs (AMD EPYC).", "Together these used 56 vCPU-minutes."]}}